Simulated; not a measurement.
{"formula": "Ca2CrF8", "space_group": "P-1", "property": "band gap and magnetic moments under pressure", "method": {"name": "r²SCAN+U (U = 1 eV on Cr), from cells of slightly less and more volume with the shape and atoms relaxed, at 0 K", "program": "dft", "known_error": "In our tests of r²SCAN on nine mostly stiff crystals without moments, the gap's dE/d ln V was on average 1.0 eV from the measured one and its dE/dP 7 meV per GPa, though a soft crystal's error per GPa can be many times that, and those tests say nothing of a magnet's slopes."}, "notes": ["The remaining notes are on the crystal's structure and ground state.", "The crystal's structure is within 0.1 Å of space group C2/m.", "In our tests on five chlorides and bromides, the gap in r²SCAN with a U was up to 1.5 eV too narrow. We have tested no fluoride, whose gap may be several eV too narrow.", "r²SCAN+U can choose the wrong magnetic order, or give one to a crystal that really has none.", "With a U, an order of the d orbitals can distort a crystal far more than it really does."], "caution": "Some of these results are doubtful; see the notes after them.", "values": {"gap_slope_with_pressure_meV_per_GPa": -5.2, "gap_slope_with_log_volume_eV": 0.38, "least_direct_gap_slope_with_log_volume_eV": 0.33, "log_moment_slope_with_log_volume": 0.06, "hydrostatic_bulk_modulus_GPa": 73.1}, "structure": {"cell": {"a": 4.484, "b": 5.907, "c": 5.937, "alpha": 74.55, "beta": 74.68, "gamma": 73.93}, "sites": [["Ca", "2i", 0.3591, 0.336, 0.3458], ["Cr", "1a", 0, 0, 0], ["F", "2i", 0.1909, 0.5879, 0.5977], ["F", "2i", 0.2347, 0.1214, 0.1144], ["F", "2i", 0.257, 0.6982, 0.0554], ["F", "2i", 0.2585, 0.0472, 0.6924]], "relaxed_in": "r²SCAN+U (U = 1 eV on Cr)", "starting_structure": "a guess, made by putting other elements into another crystal's structure, and relaxing or resizing it with learned potentials"}, "ground_state": {"method": "r²SCAN+U", "program": "dft", "energy_above_hull_meV_per_atom": 0, "band_gap_eV": 1.15, "magnetic_order": "ferromagnetic", "kind_of_order_is_decided_in_this_method": false}, "notes_on_the_results": {"notes": ["With 2% less and more volume (steps of 0.02 in ln V), and the shape and atoms relaxed, in the same magnetic order, the pressure changes by +1.53 and −1.39 GPa, which is a bulk modulus of 73.1 GPa. Each 1% of volume changes a by 0.29%, b by 0.17% and c by 0.53%, and the angles too.", "The r²SCAN+U gap changes by −7 meV when squeezed and by +8 meV when stretched, so dE/d ln V is 0.38 eV and dE/dP is −5.2 meV per GPa.", "The least direct gap changes by −6 meV when squeezed and by +7 meV when stretched, so its dE/d ln V is 0.33 eV and its dE/dP is −4.5 meV per GPa.", "The integral of the spin density's size, which is 0.21 μB per atom, changes by −0.13% when squeezed and by +0.12% when stretched, so d ln m/d ln V is 0.06. The net moment doesn't change.", "A slope of under 1 eV in the volume is within the method's error, so even its sign is unsure.", "The remaining notes are on the crystal's structure and ground state.", "The crystal's relaxation began in space group C2/m with 11 atoms in the primitive cell, and didn't keep that symmetry.", "The magnetic order is undecided, since the lowest states are too close to rank with confidence."]}, "run_times": {"this_property": ["r²SCAN+U relaxation in a fixed cell, 11 runs (11 atoms, 294 k-points, spin-polarised): from 21 s (1 step) to 75 s (5 steps) on 16 vCPUs, summing to 7.6 min.", "r²SCAN+U single point with band energies, 3 runs (11 atoms, 294 k-points, bands at 119 k-points, spin-polarised): 20 to 25 s each on 16 vCPUs (AMD EPYC), summing to 69 s.", "Together these used 2.3 vCPU-hours."]}}